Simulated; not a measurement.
{"formula": "TlMnSnBr5", "space_group": "C2/c", "property": "refractive index and optical absorption", "method": {"name": "r²SCAN+U+rVV10 by independent particles, moved to HSE06's gap, without excitons, local fields, phonons or spin–orbit coupling", "program": "dft", "known_error": "We have no test on magnets, and in our tests on 54 other crystals with direct gaps over 1.2 eV, it missed the refractive index measured below the gap by 3% on average."}, "notes": ["In a magnet one shift for all transitions is crude, and those within an ion's own shell, which colour many such crystals, are missing. If p, d or f levels of Tl form a band edge, spin–orbit coupling mixes them, which can brighten a weak or forbidden transition, though not one that parity forbids, and can shrink the spread between polarisations.", "Spin–orbit coupling, which is left out, narrows the band gap by an estimated 0.15 eV, and may move the onsets by as much.", "The onsets share the error of HSE06's gap. In our tests on 44 magnetic insulators of 3d metals, HSE06 missed the measured gap, mostly an edge of absorption, by 0.7 eV on average, and was usually too wide.", "Coordinates of k are in the reciprocal axes of the conventional cell.", "The remaining notes are on the crystal's structure and ground state.", "In our tests on five chlorides and bromides, the gap in r²SCAN with a U was up to 1.5 eV too narrow.", "With spin–orbit coupling a gap in r²SCAN+U+rVV10 is usually too narrow, so it needn't be nearer the real one than the gap without.", "r²SCAN+U+rVV10 can choose the wrong magnetic order, or give one to a crystal that really has none."], "structure": {"cell": {"a": 9.339, "b": 12.698, "c": 10.143, "beta": 112.72}, "sites": [["Tl", "4e", 0, 0.3565, 0.25], ["Mn", "4e", 0, 0.6808, 0.25], ["Sn", "4a", 0, 0, 0], ["Br", "4e", 0, 0.1045, 0.25], ["Br", "8f", 0.133, 0.2099, 0.6253], ["Br", "8f", 0.1751, 0.4304, 0.9567]], "relaxed_in": "r²SCAN+U+rVV10 (U = 1.7 eV on Mn)", "starting_structure": "a calculated one from the Alexandria database"}, "values": {"refractive_index_at_long_wavelengths": 2.08, "electronic_permittivity": 4.31, "refractive_index_at_589_nm": 2.18, "refractive_index_at_589_nm_by_polarisation": {"at 35° from c": 2.17, "at 12° from a": 2.18, "along b": 2.2}, "birefringence_at_long_wavelengths": 0.033, "birefringence_at_589_nm": 0.029, "abbe_number": 13, "onset_of_direct_absorption_at_1_per_μm_eV": 3.44, "onset_above_band_gap_eV": 0.15, "onset_of_direct_absorption_at_10_per_μm_eV": 3.68, "direct_absorption_at_589_nm_per_μm": 0, "efficiency_of_an_ideal_solar_cell_0.5_μm_thick_by_direct_absorption_percent": 1.4}, "ground_state": {"method": "r²SCAN+U+rVV10", "program": "dft", "energy_above_hull_meV_per_atom": 88, "magnetic_order": "antiferromagnetic"}, "notes_on_the_results": {"notes": ["Every transition is moved up by 0.49 eV, which makes the least direct gap 3.44 eV, as in HSE06. The band gap in HSE06 is 3.29 eV, and without phonons nothing is absorbed between the two.", "The transition across r²SCAN+U+rVV10's least direct gap, at the zone-boundary point k = (0.5, 0.5, 0), is weak: its Kane energy 2|p|²/m is 0.69 eV, as a mean over polarisations. The first transition at that point whose mean Kane energy is 1 eV or more lies 0.34 eV higher.", "Some polarisation reaches 1 per μm at 3.44 eV, and at 3.55 eV all of them do, a spread of 0.11 eV. The first polarisation lies at 50° from a and the last along b, 90° apart.", "Up to 10 eV, the mean ε₂, smoothed by 0.1 eV, has peaks of 3.8 at 4.1 eV and 6.8 at 5.9 eV."]}, "run_times": {"this_property": ["HSE06 single point with band energies (16 atoms, 18 k-points, bands at 4 k-points, spin-polarised): 96 s on 16 vCPUs (Intel Xeon).", "PBEsol+U single point (16 atoms, 9 k-points, spin-polarised): 22 s on 4 vCPUs (Intel Xeon).", "HSE06 single point (16 atoms, 18 k-points, spin-polarised): 60 s on 16 vCPUs (Intel Xeon).", "r²SCAN+U+rVV10 single point with independent-particle optics (16 atoms, 84 k-points, 182 bands, k·p interpolation between the k-points, spin-polarised): 2.9 min on 16 vCPUs (Intel Xeon).", "r²SCAN+U+rVV10 single point with independent-particle optics (16 atoms, 84 k-points, 1 k-point for the optics, 49 empty bands, spin-polarised): 2.1 min on 16 vCPUs (Intel Xeon).", "Together these used 2.1 vCPU-hours."]}}